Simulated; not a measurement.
{"material": "R-3m Bi(0001) on P6/mmm TiB₂(0001)", "family": "joints between two conductors", "design": {"substrate": "TiB2", "film": "Bi", "fit": 1}, "method": "One abrupt interface between two stoichiometric slabs in vacuum, at 0 K, with the film strained to the substrate. Indices are on the axes of each space group's standard setting. Each crystal was relaxed beforehand in r²SCAN+rVV10 in VASP. The learned potential PET-MAD ranked its faces and endings, and with D3 chose the arrangement, and but for magnetic metals and some other magnets set the film's thinning and inner displacements and each slab's far face, which DFT holds as they are. r²SCAN+rVV10 in our DFT code (PAW, 480 eV, dipole correction) relaxed up to 6 Å on each side of the interface, and the same atoms of each slab alone, for up to three pairs of endings. The values are those of the pair with the highest work of separation less the cost of its two cuts, which is the potential's less what the bare slabs gain in DFT.", "check_against_measurements": {"summary": "The works were compared with published values for 30 pairs. The 6 pairs of solid elements, whose values rest on estimated surface energies, were 0.27 J/m² off (root mean square), but the 24 of a metal on a carbide, nitride or boride, mostly measured as liquid drops and then raised by 28% (the median by which the solid metals' calculated surface energies exceed their liquids' measured surface tensions), were 1.3 J/m² too high on average, and their differences hardly beat predicting none (1.15 against 1.26 J/m²). The work functions of 41 faces, nearly all of elements, were 0.31 eV off, and 0.11 eV too low on average. Works between other compounds, and the distance, are unchecked. About a fifth of the library was added after this comparison: most of its magnets, ordered alloys and semimetals, every crystal of over 24 atoms, and those with Pr, Nd or a noble gas.", "properties": {"work of separation": {"bar": "missed, with an error in a change of 1.18 J/m², against a bar of 0.45 and 1.44 for predicting no change", "least_change_taken_as_resolved": "1.45 J/m²"}, "contact potential": {"bar": "missed, with an error in a change of 0.41 eV, against a bar of 0.30 and 0.82 for predicting no change", "least_change_taken_as_resolved": "0.45 eV"}}}, "warnings": ["Nothing tests how far the two crystals would react in time, or whether this interface could be grown. Other faces, endings or oxygen contents can give very different values."], "caution": "Some of these results are doubtful; see the notes after them.", "substrate": {"formula": "TiB2", "space_group": "P6/mmm", "lattice_lengths_A": [3.026, 3.026, 3.219], "face": "(0001)", "cells_in_the_ending": 1, "outer_planes_before_relaxing": "Ti, B₂ at 1.6 Å", "on_the_relaxed_bare_face": "each element's outermost atom lies at a depth of 0.0 Å for Ti and 1.5 Å for B", "bare_work_function_eV": 4.88}, "film": {"formula": "Bi", "space_group": "R-3m", "lattice_lengths_A": [4.524, 4.524, 12.052], "face": "(0001)", "cells_in_the_ending": 1, "outer_planes_before_relaxing": "Bi, Bi at 1.6 Å", "note": "The lattice lengths are the unstrained crystal's, and the bare levels the strained film's.", "bare_work_function_eV": 4.14}, "fit": "4 cells of Bi(0001) on 9 of TiB₂(0001), with [11-20] along [11-20], in 71.4 Å² and 132 atoms; the film is strained by +0.4% and +0.4% in the plane and −0.3% along its normal", "values": {"work_of_separation_J_per_m2": 2.19, "shortest_distance_across_A": 2.77, "contact_potential_eV": -0.74}, "standard_errors": {}, "definitions": {"work_of_separation_J_per_m2": "The energy to part the interface into two relaxed slabs, with the film still strained.", "shortest_distance_across_A": "The shortest distance between an atom of the substrate and one of the film.", "contact_potential_eV": "The film's work function less the substrate's, on the bare faces that join."}, "search": ["the learned potential PET-MAD, with D3's dispersion, relaxed 32 placings of 2 pairs of endings, and has a work of separation of 2.54 J/m² for this one", "TiB₂ ends, before relaxing and in one cell of its face, in Ti, B₂ at 1.6 Å", "Bi ends, before relaxing and in one cell of its face, in Bi, Bi at 1.6 Å"], "other_endings": [], "bonding": "shortest distance across 2.77 Å (Bi–Ti, the film's atom first); contacts within 1.17 times their covalent radii and 0.7 Å of both atoms' shortest: Bi–Ti 21.0 per nm² at 2.77–3.09 Å", "structure": {"cell_A": [[9.079, 0.0, 0.0], [-4.54, 7.863, 0.0], [0.0, 0.0, 38.4]], "symbols": "B B Ti B B Ti B B Ti B B Ti B B Ti B B Ti B B Ti B B Ti B B Ti B B Ti B B Ti B B Ti B B Ti B B Ti B B Ti B B Ti B B Ti B B Ti B B Ti B B Ti B B Ti B B Ti B B Ti B B Ti B B Ti B B Ti B B Ti B B Ti B B Ti B B Ti B B Ti B B Ti B B Ti B B Ti B B Ti B B Ti Bi Bi Bi Bi Bi Bi Bi Bi Bi Bi Bi Bi Bi Bi Bi Bi Bi Bi Bi Bi Bi Bi Bi Bi", "substrate_atoms": 108, "positions_from_the_learned_potential_A": [[-0.0, 1.74, 7.59], [1.51, 0.87, 7.6], [4.54, 7.86, 9.09], [-0.0, 1.75, 10.73], [1.51, 0.87, 10.73], [0.0, 0.0, 12.33], [-0.0, 1.75, 13.94], [1.51, 0.87, 13.94], [4.54, 7.86, 15.53], [0.0, 1.75, 17.09], [1.52, 0.87, 17.11], [0.0, 0.04, 18.64], [-1.51, 4.37, 7.59], [-0.0, 3.49, 7.6], [7.56, 2.62, 9.09], [-1.51, 4.37, 10.73], [-0.0, 3.49, 10.73], [-1.51, 2.62, 12.33], [-1.51, 4.37, 13.94], [-0.0, 3.49, 13.94], [7.56, 2.62, 15.53], [-1.51, 4.37, 17.14], [0.0, 3.5, 17.11], [-1.47, 2.6, 18.64], [-3.03, 6.99, 7.59], [-1.52, 6.11, 7.6], [6.05, 5.24, 9.09], [-3.03, 6.99, 10.73], [-1.51, 6.11, 10.73], [-3.03, 5.24, 12.33], [-3.03, 6.99, 13.94], [-1.51, 6.12, 13.94], [-3.03, 5.24, 15.54], [-3.03, 6.99, 17.14], [-1.51, 6.12, 17.15], [-3.02, 5.24, 18.69], [3.03, 1.74, 7.59], [4.54, 0.87, 7.6], [-1.51, 7.86, 9.09], [3.03, 1.75, 10.73], [4.54, 0.87, 10.73], [3.03, -0.0, 12.33], [3.03, 1.75, 13.94], [4.54, 0.87, 13.94], [-1.51, 7.86, 15.55], [3.03, 1.75, 17.14], [4.54, 0.87, 17.15], [2.99, 0.02, 18.69], [1.51, 4.37, 7.59], [3.02, 3.49, 7.6], [1.51, 2.62, 9.09], [1.51, 4.37, 10.73], [3.03, 3.49, 10.73], [1.51, 2.62, 12.33], [1.51, 4.37, 13.94], [3.03, 3.49, 13.94], [1.52, 2.62, 15.53], [1.52, 4.37, 17.14], [3.03, 3.5, 17.13], [1.48, 2.6, 18.64], [-0.0, 6.99, 7.59], [1.51, 6.11, 7.6], [-0.0, 5.24, 9.09], [-0.0, 6.99, 10.73], [1.51, 6.11, 10.73], [-0.0, 5.24, 12.33], [-0.0, 6.99, 13.94], [1.51, 6.12, 13.94], [0.0, 5.25, 15.55], [0.0, 6.99, 17.16], [1.51, 6.12, 17.15], [0.0, 5.2, 18.69], [6.05, 1.74, 7.59], [7.56, 0.87, 7.6], [1.51, 7.86, 9.09], [6.05, 1.75, 10.73], [7.57, 0.87, 10.73], [6.05, -0.0, 12.33], [6.05, 1.75, 13.94], [7.57, 0.87, 13.94], [1.51, 7.86, 15.55], [6.05, 1.75, 17.14], [7.56, 0.87, 17.11], [6.09, 0.02, 18.69], [4.54, 4.37, 7.59], [6.05, 3.49, 7.6], [4.54, 2.62, 9.09], [4.54, 4.37, 10.73], [6.05, 3.49, 10.73], [4.54, 2.62, 12.33], [4.54, 4.37, 13.94], [6.05, 3.49, 13.94], [4.54, 2.62, 15.54], [4.54, 4.37, 17.15], [6.05, 3.5, 17.13], [4.54, 2.61, 18.69], [3.03, 6.99, 7.59], [4.54, 6.11, 7.6], [3.02, 5.24, 9.09], [3.03, 6.99, 10.73], [4.54, 6.11, 10.73], [3.03, 5.24, 12.33], [3.03, 6.99, 13.94], [4.54, 6.12, 13.94], [3.03, 5.24, 15.54], [3.03, 6.99, 17.14], [4.54, 6.11, 17.13], [3.02, 5.24, 18.69], [6.82, 0.44, 30.81], [2.28, 5.69, 29.21], [0.01, 6.99, 26.67], [6.81, 0.44, 25.06], [-2.2, 5.71, 22.95], [-0.0, 6.98, 21.04], [2.28, 0.44, 30.81], [-2.26, 5.69, 29.21], [4.55, 6.99, 26.67], [2.28, 0.44, 25.06], [2.22, 5.72, 22.95], [4.55, 6.47, 21.01], [4.55, 4.37, 30.81], [4.55, 1.75, 29.21], [2.28, 3.06, 26.67], [4.54, 4.37, 24.99], [0.0, 1.75, 21.12], [2.72, 3.32, 21.01], [0.01, 4.37, 30.81], [0.01, 1.75, 29.21], [6.82, 3.06, 26.67], [0.01, 4.38, 25.06], [4.56, 1.67, 22.94], [6.36, 3.32, 21.01]], "relaxed_positions_A": [[-0.0, 1.74, 7.59], [1.51, 0.87, 7.6], [4.54, 7.86, 9.09], [-0.0, 1.75, 10.73], [1.51, 0.87, 10.73], [0.0, 0.0, 12.33], [0.0, 1.75, 13.94], [1.51, 0.87, 13.94], [4.54, 7.86, 15.54], [-0.0, 1.75, 17.12], [1.51, 0.87, 17.14], [-0.0, 0.03, 18.66], [-1.51, 4.37, 7.59], [-0.0, 3.49, 7.6], [7.56, 2.62, 9.09], [-1.51, 4.37, 10.73], [-0.0, 3.49, 10.73], [-1.51, 2.62, 12.33], [-1.51, 4.37, 13.94], [0.0, 3.49, 13.94], [7.56, 2.62, 15.54], [-1.52, 4.37, 17.16], [-0.0, 3.5, 17.15], [-1.49, 2.61, 18.66], [-3.03, 6.99, 7.59], [-1.52, 6.11, 7.6], [6.05, 5.24, 9.09], [-3.03, 6.99, 10.73], [-1.51, 6.11, 10.73], [-3.03, 5.24, 12.33], [-3.03, 6.99, 13.94], [-1.51, 6.12, 13.94], [-3.03, 5.24, 15.55], [-3.03, 6.99, 17.17], [-1.51, 6.12, 17.18], [-3.01, 5.25, 18.73], [3.03, 1.74, 7.59], [4.54, 0.87, 7.6], [-1.51, 7.86, 9.09], [3.03, 1.75, 10.73], [4.54, 0.87, 10.73], [3.03, 0.0, 12.33], [3.03, 1.75, 13.94], [4.54, 0.87, 13.94], [-1.51, 7.86, 15.55], [3.03, 1.75, 17.17], [4.54, 0.87, 17.18], [3.0, 0.01, 18.7], [1.51, 4.37, 7.59], [3.02, 3.49, 7.6], [1.51, 2.62, 9.09], [1.51, 4.37, 10.73], [3.03, 3.49, 10.73], [1.51, 2.62, 12.33], [1.51, 4.37, 13.94], [3.03, 3.49, 13.94], [1.52, 2.63, 15.54], [1.51, 4.37, 17.17], [3.03, 3.5, 17.17], [1.49, 2.61, 18.66], [-0.0, 6.99, 7.59], [1.51, 6.11, 7.6], [-0.0, 5.24, 9.09], [-0.0, 6.99, 10.73], [1.51, 6.11, 10.73], [0.0, 5.24, 12.33], [0.0, 6.99, 13.94], [1.51, 6.12, 13.94], [0.0, 5.25, 15.55], [-0.0, 6.99, 17.18], [1.51, 6.12, 17.18], [-0.01, 5.22, 18.71], [6.05, 1.74, 7.59], [7.56, 0.87, 7.6], [1.51, 7.86, 9.09], [6.05, 1.75, 10.73], [7.57, 0.87, 10.73], [6.05, 0.0, 12.33], [6.05, 1.75, 13.94], [7.57, 0.87, 13.94], [1.51, 7.86, 15.55], [6.05, 1.75, 17.16], [7.56, 0.88, 17.15], [6.07, 0.02, 18.71], [4.54, 4.37, 7.59], [6.05, 3.49, 7.6], [4.54, 2.62, 9.09], [4.54, 4.37, 10.73], [6.05, 3.49, 10.73], [4.54, 2.62, 12.33], [4.54, 4.37, 13.94], [6.05, 3.49, 13.94], [4.54, 2.62, 15.55], [4.54, 4.37, 17.19], [6.05, 3.5, 17.17], [4.54, 2.6, 18.73], [3.03, 6.99, 7.59], [4.54, 6.11, 7.6], [3.02, 5.24, 9.09], [3.03, 6.99, 10.73], [4.54, 6.11, 10.73], [3.03, 5.24, 12.33], [3.03, 6.99, 13.94], [4.54, 6.12, 13.94], [3.03, 5.24, 15.55], [3.02, 6.99, 17.17], [4.54, 6.11, 17.17], [3.02, 5.25, 18.73], [6.85, 0.42, 30.9], [2.31, 5.66, 29.31], [0.05, 6.97, 26.77], [6.84, 0.44, 25.11], [-2.14, 5.67, 23.0], [0.0, 6.99, 21.1], [2.31, 0.42, 30.9], [-2.23, 5.66, 29.31], [4.59, 6.97, 26.77], [2.27, 0.44, 25.15], [2.29, 5.67, 23.0], [4.6, 6.5, 21.06], [4.58, 4.35, 30.9], [4.58, 1.73, 29.31], [2.32, 3.04, 26.77], [4.53, 4.38, 25.04], [-0.02, 1.76, 21.1], [2.72, 3.25, 21.06], [0.04, 4.35, 30.9], [0.04, 1.73, 29.31], [6.86, 3.04, 26.77], [0.02, 4.35, 25.11], [4.61, 1.64, 23.0], [6.37, 3.31, 21.07]], "largest_force_eV_per_A": 0.024}, "notes_on_the_results": {"warnings": ["Bi has few states at its Fermi level, which its faces, strain or doping can therefore move, and it's calculated without spin–orbit coupling.", "The joined cell has rearranged, moving an atom of Bi in Bi by 1.7 Å, and another search could end elsewhere."]}, "run_times": ["structure search with the learned potential PET-MAD and D3 (132 atoms): 142 s on 16 vCPUs (Intel Xeon).", "r²SCAN+rVV10 relaxation of a slab in our DFT code, 3 runs (24 to 132 atoms): 38 to 129 s each on 16 vCPUs (AMD EPYC).", "r²SCAN+rVV10 single point of a slab in our DFT code (132 atoms): 490 s on 60 vCPUs (AMD EPYC).", "r²SCAN+rVV10 single point of a slab in our DFT code, 2 runs (24 to 108 atoms): 79 to 260 s each on 16 vCPUs (AMD EPYC)."]}